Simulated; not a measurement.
{"molecule": "SiMe2(tBu)", "what": "The cross section and rate for the ionisation of (tert-butyl)dimethylsilicon by electrons, with its polarisability, in the gas", "formula": "C6H15Si", "ligands": {"Me": "methyl", "tBu": "tert-butyl"}, "about": "Each species is calculated as one molecule in vacuum, in its lowest form found. Molecules are chosen to fill series, and some have never been made.", "series": ["The ions of MMe2(tBu), in the gas", "The ions of Si(tBu)X2, in the gas", "The ions of SiMe2X, in the gas"], "method": {"structure": "The lowest form found of the neutral, a doublet, from starts that the learned potential OrbMol-v2 proposed. It was relaxed in ωB97X-D3(BJ), in PySCF.", "cross_section": "The binary-encounter-Bethe (BEB) model of Kim and Rudd (Phys. Rev. A 50, 3954), a formula with no fitted constant, on the binding and kinetic energies of Hartree–Fock orbitals from PySCF 2.15.1. Those are in def2-TZVP. The level with the largest share (96%) of the orbital that ωB97X-D3(BJ)'s ion lacks is moved to ωB97M-V's vertical ionisation energy, as is any that lies above that, and the others keep Hartree–Fock's energies, which are often too deep. The rates depend strongly on those levels, so they're rougher than the peak. It's the total over all the ions that a collision gives, but leaves out excitation followed by autoionisation. Orbitals of like energies are listed together. Atoms beyond Ne have that basis uncontracted, and SBKJC core potentials, after Huo and Kim (Chem. Phys. Lett. 319, 576). Ionisation from those cores is left out.", "on_G₀W₀'s_levels": "The same sum, on ωB97X-D3(BJ)'s orbitals in that basis, with their binding energies from PySCF's G₀W₀ (density-fitted, by analytic continuation), and with no level moved. Each estimates a band of the photoelectron spectrum, without spin–orbit coupling, though beyond about 20 eV a real band often breaks up into satellites. Levels that DFT puts deeper than 40 eV only keep DFT's energies, and are marked so. A level's make-up is Löwdin's, in the free atoms' orbitals. Each spin has levels of its own, which only roughly stand for the ion's multiplets.", "dipole_and_polarisability": "ωB97M-V without its VV10 term, in PySCF, with all electrons in x2c-TZVPPall and diffuse functions. The polarisability is the electronic part alone, from the dipole in small static fields."}, "checks_against_measurements": ["On 13 measured peak cross sections of main-group molecules (etchants, CO2 and halides of Si, Ga, Ge and Sn), BEB on Hartree–Fock's levels is off by a mean of 1.54 Å² (20.6%), and it misses the limits that were set beforehand (20% in values, 50% in their differences, and 85% of those with the right sign). Its mean signed error is -9.8%, and its largest is 3.71 Å². Its differences between related molecules are 38% off, and 10 of the 11 that are clearly not zero have the right sign. On those 13, BEB on G₀W₀'s levels is off by 22.7%, and misses the limits too. On 7 more (alcohols, oxides of nitrogen and C2H2), which are too few to judge, the two are off by 12.5% and 20.6%, or 16.1% and 19.5% with a rough value for SiMe4.", "The rates, and the cross sections away from the peak, aren't checked.", "On 240 measured photoelectron bands up to 20 eV, of 50 small closed-shell molecules with no metal (matched in order), G₀W₀ is off by a mean of 0.24 eV (1.6%) and at most 1.0 eV, which passes the limit of 3% that was set beforehand. On 58 measured first bands of closed shells, many with heavy atoms, G₀W₀ is off by a mean of 0.15 eV (1.3%) and at most 0.5 eV, which passes the limit of 3% that was set beforehand. Radicals' aren't checked.", "On 16 measured polarisabilities (of hydrides, halides, three metallocenes and OsO4), ωB97M-V is off by a mean of 0.31 Å³ (3.6%), which passes the limit of 6% that was set beforehand, as do its trends. It had no case like this one, so this counts as unchecked."], "vertical_ionisation_energy_eV": {"ωB97M-V": 6.92, "PBE0-D3(BJ)": 7.08, "r²SCAN-D4": 7.13, "B2GP-PLYP-D3(BJ)": 7.03, "CCSD(T)": 7.1}, "Hartree–Fock_orbitals_[binding_eV,kinetic_eV,electrons]": [[8.1, 18.5, 1, "moved to the ionisation energy"], [10.4, 30.5, 1], [10.7, 30.2, 1], [11.7, 29.2, 2], [12.6, 33.4, 4], [13.9, 28.5, 2], [14.4, 27.1, 5], [14.8, 25.3, 5], [15.1, 23.6, 1], [15.5, 23.1, 2], [16.0, 23.5, 2], [16.1, 25.3, 3], [17.4, 22.9, 1], [17.7, 23.0, 1], [20.6, 31.7, 2], [25.1, 34.0, 6], [25.8, 30.0, 2], [29.3, 33.5, 2], [305.1, 435.9, 12]], "BEB_cross_section_Å²": {"8 eV": 0.241, "10 eV": 0.672, "12 eV": 1.22, "15 eV": 2.79, "20 eV": 7.34, "30 eV": 13.9, "50 eV": 19.1, "70 eV": 20.1, "100 eV": 19.3, "200 eV": 15.0, "500 eV": 8.66, "1000 eV": 5.21}, "its_peak": {"eV": 70, "Å²": 20.1}, "BEB_rate_coefficient_for_Maxwellian_electrons_m³_per_s": {"kT = 2 eV": {"value": 8.8e-16, "with_the_methods'_highest_and_lowest_ionisation_energies": [7.8e-16, 8.8e-16]}, "kT = 3 eV": {"value": 5.1e-15, "with_the_methods'_highest_and_lowest_ionisation_energies": [4.8e-15, 5.1e-15]}, "kT = 5 eV": {"value": 2.8e-14, "with_the_methods'_highest_and_lowest_ionisation_energies": [2.8e-14, 2.8e-14]}, "kT = 10 eV": {"value": 1.4e-13, "with_the_methods'_highest_and_lowest_ionisation_energies": [1.4e-13, 1.4e-13]}}, "on_G₀W₀'s_levels": {"G₀W₀_levels_[binding_eV,kinetic_eV,electrons,make-up]": [[7.4, 18.7, 1, "67% Si 3p"], [9.8, 31.1, 1, "61% C 2p"], [10.0, 31.0, 1, "60% C 2p"], [10.9, 30.0, 2, "72% C 2p"], [11.8, 33.9, 4, "73% C 2p, 24% H 1s"], [13.1, 29.2, 2, "57% C 2p, 42% H 1s"], [13.6, 27.8, 5, "61% C 2p, 37% H 1s"], [13.9, 25.9, 5, "59% C 2p, 35% H 1s"], [14.4, 23.4, 3, "59% C 2p, 30% H 1s"], [14.7, 23.0, 1, "60% C 2p, 22% H 1s"], [15.1, 25.6, 4, "66% C 2p, 28% H 1s"], [16.1, 24.0, 2, "64% C 2p"], [18.3, 31.9, 2, "38% C 2p, 28% C 2s"], [22.1, 34.9, 6, "49% C 2s, 35% H 1s"], [22.6, 30.4, 2, "50% C 2s, 34% H 1s"], [25.2, 34.1, 2, "64% C 2s"], [279.2, 435.5, 12, "99% C 1s", "DFT's"]], "BEB_cross_section_Å²": {"8 eV": 0.108, "10 eV": 0.501, "12 eV": 1.25, "15 eV": 3.47, "20 eV": 8.79, "30 eV": 16.1, "50 eV": 21.5, "70 eV": 22.4, "100 eV": 21.3, "200 eV": 16.5, "500 eV": 9.43, "1000 eV": 5.66}, "its_peak": {"eV": 68, "Å²": 22.4}, "BEB_rate_coefficient_for_Maxwellian_electrons_m³_per_s": {"kT = 2 eV": 8.2e-16, "kT = 3 eV": 5.5e-15, "kT = 5 eV": 3.3e-14, "kT = 10 eV": 1.6e-13}, "agreement": "Its first level, at 7.42 eV, is 7% above ωB97M-V's vertical ionisation energy. Its peak is 11% above that on Hartree–Fock's levels, and its rate at kT = 3 eV is 8% above theirs."}, "in_ωB97M-V": {"dipole_moment_D": 0.61, "mean_polarisability_Å³": 16.2}, "atoms_in_ωB97X-D3(BJ)_Å": "Si 0.000 0.000 0.000; C -1.825 0.411 -0.211; H -2.240 0.825 0.725; H -1.993 1.146 -1.012; H -2.399 -0.496 -0.458; C 0.184 -1.315 1.335; H -0.230 -0.954 2.293; H 1.236 -1.591 1.500; H -0.365 -2.228 1.057; C 2.500 1.203 0.539; C 1.009 1.562 0.435; C 0.812 2.625 -0.657; C 0.521 2.117 1.785; H 2.684 0.447 1.319; H 3.096 2.097 0.796; H 2.886 0.804 -0.413; H -0.245 2.926 -0.746; H 1.397 3.533 -0.423; H 1.141 2.258 -1.643; H 0.662 1.389 2.601; H 1.086 3.028 2.053; H -0.547 2.388 1.754", "run_times": ["ωB97X-D3(BJ) relaxations of a neutral species, with its vibrations, and its single points in four functionals and with spin–orbit coupling, and its ions at that structure, its Hartree–Fock orbitals and its dipole in small fields, in PySCF (22 atoms): 1,371 s on 8 vCPUs (AMD EPYC).", "ωB97X-D3(BJ) single points of a neutral and its cation, with the neutral's Hartree–Fock orbitals and G0W0 levels, in PySCF (22 atoms): 173 s on 8 vCPUs (Intel Xeon)."]}